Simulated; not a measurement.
{"formula": "Mo3Si", "space_group": "Pm-3n", "property": "plasma frequency and Fermi velocity", "method": {"name": "r²SCAN", "program": "The DFT code and BoltzTraP2 26.3.1", "known_error": "In our tests on 28 metals, its plasma frequencies missed the measured ones by 13% in the median and were mostly too high, most of all in the magnets Fe and FeSn, at 1.7 and 2.6 times the measured."}, "notes": ["BoltzTraP2 interpolated the bands from 85 irreducible k-points. The sums over the Fermi surface are at 300 K, without spin–orbit coupling. The plasma frequency is Drude's, unscreened. All electrons are taken to have one mean free path λ, which isn't calculated. Correlations that make electrons heavier are left out."], "values": {"plasma_frequency_eV": 5.77, "rms_fermi_velocity_1e5_m_per_s": 6.45, "resistivity_times_mean_free_path_1e-16_ohm_m2": 9.7}, "structure": {"cell": {"a": 4.885}, "sites": [["Mo", "6c", 0.25, 0, 0.5], ["Si", "2a", 0, 0, 0]], "relaxed_in": "r²SCAN", "starting_structure": "a measured one from the Crystallography Open Database"}, "ground_state": {"method": "r²SCAN", "program": "dft", "energy_above_hull_meV_per_atom": 0, "magnetic_order": "none"}, "run_times": {"this_property": ["r²SCAN single point with band energies, 4 runs (8 atoms, 500 k-points): from 4 s (bands at 40 k-points) to 19 s (bands at 85 k-points) on 4 vCPUs, summing to 37 s.", "r²SCAN single point with band energies (8 atoms, 500 k-points, bands at 320 k-points): 8 s on 16 vCPUs (AMD EPYC).", "BoltzTraP2, band interpolation and Boltzmann transport, 2 runs (8 atoms, 6 bands): 8 s (40 irreducible k-points) and 8 s (85 irreducible k-points) on 4 vCPUs (AMD EPYC).", "Together these used 5.7 vCPU-minutes."]}}